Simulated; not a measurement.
{"material": "amorphous SiO₂/largely crystalline HfO₂ with an oxide layer of Ce", "family": "dipole layers between amorphous silica and largely crystalline hafnia", "design": {"dopant": "Ce", "codopant": null, "share": 50}, "added_cations_1e14_per_cm2": {"Ce": 7.26}, "method": "Learned potentials made this structure. NEP89 quenched the two films, and PET-MAD relaxed them, and then, with every mass set to 25 u, melted the middle of the stack at 5000 K, held it at 3200 K for 4.5 ps, cooled it to 1400 K in 9 ps and then to 100 K, and relaxed it. r²SCAN at 500 eV (PAW, Γ point, dipole correction) then relaxed it for up to 12 steps, towards 0.12 eV/Å. Atoms tagged 0 stayed where the potentials put them, and those tagged 2 moved as one body. The undoped stacks' and crystalline oxides' values were calculated beforehand in the DFT code, with the same PAW files. A threshold shift is the vacuum step of a blank, which is the same stack with a layer of HfO₂, less this stack's.", "check_against_measurements": "This method missed its check: for six elements, differences between mean shifts were 0.32 V off, where 0.25 was allowed and predicting no change gives 0.44. That supports a large change's direction, and not its size. The other quantities are unchecked. No measured shift was compared for Ce.", "limits": "There is no silicon channel, gate metal or fixed charge, and the layer was put at the interface by hand. The potentials have no explicit long-range electrostatics. PET-MAD's energies favour large dipoles more than r²SCAN's do, so it probably exaggerates differences between layers. The slab's free faces can set its gap. The melt's height is fixed by an assumed volume for each oxide, which the added thickness mostly repeats.", "note": "This is one small glass. Its step scatters from glass to glass by 0.6 to 1.2 V, depending on the layer, so only the mean of many is a prediction. A state's shares are as the DFT code divides it among the atoms, and another division would give other shares.", "zero_of_the_shifts": "The blank only adds HfO₂ to HfO₂, which should shift nothing, yet its vacuum step lies 0.26 ± 0.05 V from that of the stack with no layer, for an unknown cause. So the zero of these shifts is unsure by about that much, and those from the blank were mostly more negative than the measured ones.", "threshold_shift_of_all_cells_V": {"mean": -0.481, "standard_error": 0.057, "cells": 124, "mean_from_the_stack_with_no_layer": -0.22}, "r2SCAN": {"vacuum_step_hafnia_less_silica_eV": -0.957, "slab_gap_eV": 1.663, "highest_filled_state_shares": {"O": 0.95, "Si": 0.0, "Hf": 0.04, "Ce": 0.01}, "lowest_empty_state_shares": {"O": 0.04, "Si": 0.0, "Hf": 0.0, "Ce": 0.96}, "threshold_shift_V": -0.568, "largest_force_left_eV_per_angstrom": 0.065, "dopants": {"Ce": {"effective_coordination_number": 5.1, "oxygen_bond_angstrom": 2.23, "share_of_its_oxygens_on_Si": 0.42, "share_of_its_oxygens_on_Hf": 0.58}}, "Si_O_Si_bridges": 41, "oxygens_on_one_Si": 14, "O_O_bonds": 0}, "structure_from_the_learned_potentials": {"cell_angstrom": [10.5, 10.5, 30.0], "elements": "O Si Si O O O Si O O O O Si O Si Si O Si Si O O O Si Si O O O O O O O O O Si O O O Si Si O O O Si O O O O Si O Si O Si O O O O Si O O Si Si O O Si Si O O Si O Si O O O Hf O O Hf O O Hf O O O Hf Hf Hf O O Hf O O Hf O O Hf O O O Hf O O O O O O Hf Hf O O O O O O O O O O O Hf Hf O O O O O O Hf Hf O O Hf O O Hf Hf Hf O O O O Hf O Hf Hf Hf O O O O Ce O Ce Ce O O O O O O Ce Ce Ce O O O O O Ce Ce", "tags": "110111100111101011111011101101111001010000000011000001100111110010010000122122112221122122111222111111122111211212221221112122122211222221111221111111111111111111111111", "positions_angstrom": [[1.774, 2.752, 9.79], [1.884, 8.096, 9.583], [0.545, 3.571, 9.064], [2.768, 0.662, 10.969], [10.131, 4.238, 10.256], [1.064, 0.567, 16.253], [8.761, 5.788, 16.142], [4.433, 6.752, 5.477], [5.133, 9.379, 5.973], [7.296, 1.233, 9.515], [4.853, 5.476, 9.716], [8.761, 5.038, 10.664], [5.588, 6.15, 18.854], [8.955, 9.348, 7.114], [5.167, 9.784, 13.725], [5.259, 4.156, 5.533], [7.78, 9.277, 12.222], [9.405, 6.654, 13.172], [8.901, 8.202, 12.751], [8.127, 4.306, 15.846], [8.758, 5.485, 12.228], [8.358, 6.497, 8.367], [3.857, 9.976, 11.097], [3.911, 9.461, 12.645], [3.338, 2.985, 12.062], [4.256, 7.725, 7.914], [8.864, 6.48, 9.883], [0.727, 8.324, 10.656], [6.817, 6.023, 8.291], [1.507, 3.084, 15.002], [8.001, 9.455, 10.602], [2.037, 1.138, 19.015], [5.675, 1.008, 9.521], [9.848, 2.943, 8.09], [9.446, 10.3, 8.328], [0.43, 9.075, 20.133], [4.066, 5.213, 5.911], [3.082, 2.255, 10.661], [5.896, 3.523, 7.943], [5.955, 1.586, 6.018], [10.474, 4.151, 5.8], [6.244, 3.152, 6.398], [1.408, 8.662, 8.151], [2.59, 8.597, 5.91], [10.284, 9.016, 6.188], [8.441, 7.936, 7.688], [0.567, 2.079, 15.864], [9.612, 1.03, 10.737], [6.064, 0.06, 6.632], [7.864, 3.404, 6.211], [1.165, 8.214, 6.618], [2.559, 4.74, 5.464], [1.379, 4.453, 7.967], [4.539, 2.172, 9.8], [4.643, 9.202, 15.161], [1.242, 4.994, 6.415], [0.971, 6.608, 6.446], [2.441, 6.57, 9.418], [9.464, 1.15, 12.375], [8.61, 0.239, 9.731], [5.343, 10.414, 10.69], [7.338, 4.344, 10.126], [9.262, 3.897, 6.875], [3.867, 6.323, 8.704], [3.228, 8.775, 10.248], [5.434, 0.229, 8.131], [4.122, 8.143, 6.316], [5.753, 3.635, 14.72], [6.134, 4.733, 9.005], [9.126, 5.378, 7.517], [7.634, 10.082, 6.474], [3.843, 5.244, 7.51], [2.733, 9.908, 15.999], [5.538, 7.64, 22.72], [5.537, 10.363, 22.526], [0.209, 2.299, 19.168], [9.038, 7.639, 22.718], [7.29, 5.153, 24.481], [3.843, 7.42, 18.689], [7.222, 3.717, 20.617], [9.04, 10.363, 22.527], [0.287, 2.713, 24.531], [9.038, 3.86, 24.108], [9.063, 4.859, 20.445], [7.35, 2.288, 19.093], [3.787, 5.154, 24.481], [9.036, 2.389, 22.718], [2.059, 5.006, 20.42], [3.787, 7.962, 24.533], [7.287, 2.712, 24.536], [8.985, 10.108, 20.348], [3.995, 0.819, 16.829], [1.477, 8.874, 14.689], [9.039, 9.11, 24.11], [0.288, 7.962, 24.533], [0.288, 10.404, 24.484], [9.07, 1.007, 18.886], [3.806, 2.285, 19.222], [0.169, 0.264, 13.051], [3.661, 8.977, 20.216], [8.973, 6.265, 19.061], [8.746, 8.81, 18.762], [7.224, 6.253, 20.874], [0.287, 5.154, 24.481], [2.038, 3.86, 24.108], [7.28, 7.435, 19.121], [5.486, 3.53, 18.712], [2.662, 8.696, 17.63], [7.288, 10.402, 24.484], [3.783, 6.272, 20.746], [10.262, 8.531, 16.662], [9.039, 5.113, 22.524], [3.824, 0.989, 20.882], [2.038, 10.362, 22.526], [5.538, 5.114, 22.525], [5.538, 2.389, 22.721], [5.63, 8.731, 18.522], [5.538, 3.86, 24.108], [7.287, 6.525, 23.008], [8.18, 0.209, 12.885], [3.828, 3.661, 20.712], [0.347, 6.218, 20.877], [2.038, 2.388, 22.718], [0.242, 0.985, 20.898], [3.788, 2.713, 24.534], [3.787, 1.273, 23.009], [5.524, 4.848, 20.441], [7.288, 7.961, 24.535], [2.037, 5.113, 22.525], [2.038, 9.109, 24.109], [8.987, 3.5, 18.904], [5.562, 0.95, 18.993], [0.287, 6.524, 23.007], [5.539, 9.11, 24.11], [0.286, 1.274, 23.008], [2.037, 7.64, 22.717], [3.788, 10.404, 24.484], [6.358, 8.946, 12.928], [0.475, 2.921, 17.238], [2.038, 10.235, 20.441], [9.574, 1.667, 15.368], [7.287, 1.274, 23.01], [3.787, 6.525, 23.007], [5.492, 10.005, 20.397], [0.502, 6.806, 13.098], [7.503, 6.481, 16.977], [8.853, 6.534, 14.681], [7.672, 10.07, 15.739], [5.638, 4.832, 16.723], [3.932, 6.18, 16.906], [1.972, 4.735, 16.773], [5.93, 0.007, 16.814], [10.298, 5.773, 16.761], [8.978, 2.576, 12.918], [5.588, 0.84, 14.039], [3.733, 3.668, 16.357], [7.179, 8.922, 20.643], [7.34, 0.986, 20.814], [9.712, 9.811, 15.277], [3.719, 2.459, 14.218], [1.301, 8.805, 12.67], [6.943, 2.019, 16.965], [2.037, 6.276, 18.751], [0.369, 3.725, 20.569], [2.88, 0.709, 14.309], [2.306, 3.708, 18.767], [0.14, 7.572, 18.514], [7.589, 2.484, 14.725]]}, "structure_after_r2SCAN": {"cell_angstrom": [10.5, 10.5, 30.0], "elements": "O Si Si O O O Si O O O O Si O Si Si O Si Si O O O Si Si O O O O O O O O O Si O O O Si Si O O O Si O O O O Si O Si O Si O O O O Si O O Si Si O O Si Si O O Si O Si O O O Hf O O Hf O O Hf O O O Hf Hf Hf O O Hf O O Hf O O Hf O O O Hf O O O O O O Hf Hf O O O O O O O O O O O Hf Hf O O O O O O Hf Hf O O Hf O O Hf Hf Hf O O O O Hf O Hf Hf Hf O O O O Ce O Ce Ce O O O O O O Ce Ce Ce O O O O O Ce Ce", "tags": "110111100111101011111011101101111001010000000011000001100111110010010000122122112221122122111222111111122111211212221221112122122211222221111221111111111111111111111111", "positions_angstrom": [[1.766, 2.724, 9.766], [1.879, 8.083, 9.566], [0.545, 3.571, 9.064], [2.79, 0.649, 10.962], [10.134, 4.225, 10.256], [0.974, 0.316, 16.113], [8.672, 5.566, 15.993], [4.433, 6.752, 5.477], [5.133, 9.379, 5.973], [7.309, 1.217, 9.526], [4.855, 5.481, 9.717], [8.745, 4.996, 10.635], [5.503, 5.784, 18.659], [8.955, 9.348, 7.114], [5.129, 9.612, 13.657], [5.259, 4.156, 5.533], [7.748, 9.188, 12.157], [9.362, 6.572, 13.098], [8.844, 8.11, 12.704], [8.041, 4.104, 15.642], [8.683, 5.395, 12.204], [8.358, 6.497, 8.367], [3.858, 9.947, 11.041], [3.901, 9.337, 12.552], [3.328, 2.969, 12.022], [4.256, 7.725, 7.914], [8.859, 6.453, 9.886], [0.74, 8.3, 10.654], [6.817, 6.023, 8.291], [1.378, 2.799, 14.826], [7.977, 9.397, 10.544], [1.921, 0.769, 18.809], [5.686, 1.003, 9.517], [9.848, 2.943, 8.09], [9.446, 10.3, 8.328], [0.35, 8.694, 20.0], [4.066, 5.213, 5.911], [3.081, 2.241, 10.624], [5.896, 3.523, 7.943], [5.955, 1.586, 6.018], [10.474, 4.151, 5.8], [6.244, 3.152, 6.398], [1.408, 8.662, 8.151], [2.59, 8.597, 5.91], [10.284, 9.016, 6.188], [8.441, 7.936, 7.688], [0.435, 1.803, 15.69], [9.64, 0.936, 10.724], [6.064, 0.06, 6.632], [7.864, 3.404, 6.211], [1.165, 8.214, 6.618], [2.559, 4.74, 5.464], [1.379, 4.453, 7.967], [4.545, 2.162, 9.78], [4.591, 8.998, 15.076], [1.242, 4.994, 6.415], [0.971, 6.608, 6.446], [2.438, 6.557, 9.416], [9.502, 1.012, 12.357], [8.609, 0.2, 9.718], [5.348, 10.41, 10.684], [7.324, 4.309, 10.11], [9.262, 3.897, 6.875], [3.867, 6.323, 8.704], [3.235, 8.779, 10.162], [5.434, 0.229, 8.131], [4.122, 8.143, 6.316], [5.669, 3.433, 14.56], [6.134, 4.733, 9.005], [9.126, 5.378, 7.517], [7.634, 10.082, 6.474], [3.843, 5.244, 7.51], [2.651, 9.703, 15.985], [5.458, 7.243, 22.515], [5.457, 9.966, 22.322], [0.098, 1.896, 18.967], [8.957, 7.242, 22.514], [7.209, 4.756, 24.277], [3.766, 7.071, 18.563], [7.124, 3.33, 20.433], [8.96, 9.966, 22.322], [0.207, 2.315, 24.327], [8.957, 3.463, 23.904], [8.987, 4.473, 20.254], [7.264, 1.927, 18.934], [3.706, 4.757, 24.277], [8.956, 1.992, 22.514], [2.0, 4.589, 20.209], [3.707, 7.565, 24.329], [7.207, 2.315, 24.332], [8.907, 9.733, 20.171], [3.895, 0.626, 16.863], [1.553, 8.57, 14.649], [8.959, 8.712, 23.905], [0.208, 7.564, 24.328], [0.208, 10.007, 24.279], [8.976, 0.616, 18.679], [3.736, 1.844, 18.904], [0.166, 0.08, 13.021], [3.594, 8.584, 20.102], [8.877, 5.871, 18.879], [8.67, 8.428, 18.602], [7.135, 5.862, 20.68], [0.206, 4.757, 24.277], [1.958, 3.462, 23.903], [7.196, 7.064, 18.965], [5.434, 3.164, 18.453], [2.614, 8.44, 17.581], [7.207, 10.005, 24.279], [3.704, 5.883, 20.544], [10.341, 8.335, 16.601], [8.959, 4.716, 22.319], [3.743, 0.607, 20.636], [1.958, 9.965, 22.322], [5.458, 4.717, 22.321], [5.458, 1.992, 22.516], [5.545, 8.378, 18.373], [5.458, 3.463, 23.904], [7.207, 6.128, 22.803], [8.158, 0.118, 12.826], [3.749, 3.264, 20.45], [0.267, 5.821, 20.66], [1.958, 1.991, 22.514], [0.155, 0.608, 20.691], [3.708, 2.316, 24.33], [3.707, 0.876, 22.805], [5.424, 4.445, 20.231], [7.208, 7.564, 24.331], [1.957, 4.716, 22.32], [1.958, 8.712, 23.904], [8.896, 3.121, 18.729], [5.551, 0.576, 18.83], [0.207, 6.127, 22.802], [5.458, 8.713, 23.905], [0.206, 0.876, 22.804], [1.957, 7.243, 22.512], [3.707, 10.006, 24.28], [6.327, 8.818, 12.84], [0.343, 2.648, 17.063], [1.969, 9.856, 20.243], [9.443, 1.34, 15.24], [7.207, 0.877, 22.805], [3.707, 6.128, 22.803], [5.414, 9.621, 20.231], [0.446, 6.717, 12.992], [7.423, 6.248, 16.834], [8.813, 6.455, 14.614], [7.587, 9.583, 15.599], [5.53, 4.6, 16.532], [3.845, 5.931, 16.718], [1.844, 4.436, 16.626], [5.897, -0.324, 16.698], [10.205, 5.508, 16.603], [9.039, 2.451, 12.878], [5.568, 0.65, 13.988], [3.644, 3.441, 16.117], [7.105, 8.55, 20.483], [7.282, 0.615, 20.634], [9.611, 9.476, 15.187], [3.646, 2.26, 14.12], [1.382, 8.69, 12.655], [6.91, 1.626, 16.75], [1.955, 5.908, 18.563], [0.317, 3.334, 20.335], [2.862, 0.455, 14.261], [2.281, 3.355, 18.496], [0.055, 7.195, 18.41], [7.512, 2.26, 14.549]]}, "run_times": ["melt and quench of 2 cells with the learned potential PET-MAD, 64 runs (168 atoms): 2,114 to 5,692 s each on 4 vCPUs (AMD EPYC, Intel Xeon).", "r²SCAN relaxation, 128 runs (168 atoms): 595 to 18,327 s each on 16 vCPUs (AMD EPYC, Intel Xeon).", "HSE06 single point, 4 runs (168 atoms): 548 to 1,435 s each on 16 vCPUs (AMD EPYC, Intel Xeon)."]}